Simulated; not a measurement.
{"formula": "BaF2", "space_group": "P6_3/mmc", "property": "orbital make-up of the electronic states", "method": {"name": "r²SCAN, with Löwdin's projections of the states", "program": "our DFT code", "known_error": "In our tests on 61 crystals, our DFT code and VASP agreed within 0.05 eV on a centre and 1 point on a share nine times in ten, but another choice of orbitals often changes a share by 10 to 60% of itself, and typically moves a centre by 0.1 eV, or by 0.3 for an early metal's d and 0.7 for a metal's p."}, "notes": ["Our DFT code projects the states on free atoms' orbitals, made orthogonal by Löwdin's method, and our own script averages over energy, so counts and shares are approximate.", "A shell's centre is the mean energy of the middle 80% of its filled states, over all its element's atoms, and its marks are the means around their 10% and 90% points. Its count includes its share of the bonds, so a formally empty shell has one too.", "What a shell has below the lowest energy that is counted, as in the 2s bands of N, O and F, is left out, so its count can be short.", "Energies are from the valence-band top, and states are counted down to −12 eV, or −17 for Ba 5p. A shell may have gaps between its marks, so its centre is a mean and needn't be a level. Weight in a distant band can pull a mark far out, and the centre too.", "The shares of the highest filled and the lowest empty state are means over any states that are degenerate with them. Those within 0.3 eV can differ, since a flatter band nearby can outweigh that state.", "The rest of the states lies in shells that aren't named, such as most elements' outer s, or in no orbital, as between the atoms. Most metals' empty p shells aren't projected on, so their neighbours' counts and shares take in part of that weight.", "The empty d shell of Ba is projected on for the shares, and not for the counts.", "The d shell of Ba is wide enough to take in part of the neighbours' states, so its weight in the filled states can be too high.", "These states are calculated without spin–orbit coupling, which would split Ba 5p.", "The remaining notes are on the crystal's structure and ground state.", "A real form can lie above another if it is made at high pressure or temperature. DFT can also misrank two forms, as r²SCAN puts rutile above anatase, and hcp Co above bcc.", "The gap of a halide in r²SCAN is typically 25 to 35% too narrow, by our tests."], "values": {"filled_shells": {"Ba 5p": {"electrons_per_atom": 5.9, "centre_eV": -9.17, "lower_mark_eV": -9.6, "upper_mark_eV": -7.8}, "F 2p": {"electrons_per_atom": 5.8, "centre_eV": -1.37, "lower_mark_eV": -2.4, "upper_mark_eV": -0.5}}, "shares_within_0.3_eV_of_the_valence_band_top_percent": {"F 2p": 98, "Ba 5d": 1, "the rest": 1}, "shares_within_0.3_eV_of_the_conduction_band_bottom_percent": {"Ba 5d": 90, "F 2p": 1, "the rest": 9}, "shares_of_the_highest_filled_state_percent": {"F 2p": 99, "the rest": 1}, "shares_of_the_lowest_empty_state_percent": {"Ba 5d": 91, "the rest": 9}}, "structure": {"cell": {"a": 4.403, "c": 6.009}, "sites": [["Ba", "2c", "1/3", "2/3", 0.25], ["F", "2a", 0, 0, 0], ["F", "2d", "1/3", "2/3", 0.75]], "relaxed_in": "r²SCAN", "starting_structure": "a calculated one from the Materials Project"}, "ground_state": {"method": "r²SCAN", "program": "our DFT code", "energy_above_hull_meV_per_atom": 95, "magnetic_order": "none"}, "notes_on_the_results": {"notes": ["The highest energy at which Ba 5p holds most of the states is −8.60 eV, and the next band begins 5.95 eV above that.", "The remaining notes are on the crystal's structure and ground state.", "The crystal lies 95 meV per atom above another structure of this formula, a measured one (COD 9009004) in space group Fm-3m."]}, "run_times": {"this_property": ["Our DFT code, r²SCAN single point with density of states, 2 runs (6 atoms, 196 k-points, 2,025-point k-mesh for the density of states): 12 to 13 s each on 4 vCPUs (AMD EPYC).", "Of these, the runs added for the analysis of the shells (methods run: r²SCAN) used 52 vCPU-seconds.", "Of these, the runs added for the analysis of the band edges (methods run: r²SCAN) used 48 vCPU-seconds.", "A calculation may also rest on runs that weren't added for it."]}}